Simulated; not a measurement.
{"formula": "Mg4AuSn", "space_group": "R-3m", "property": "plasma frequency and Fermi velocity", "method": {"name": "r²SCAN", "program": "The DFT code and BoltzTraP2 26.3.1", "known_error": "In our tests on 28 metals, its plasma frequencies missed the measured ones by 13% in the median and were mostly too high, most of all in the magnets Fe and FeSn, at 1.7 and 2.6 times the measured."}, "notes": ["BoltzTraP2 interpolated the bands from 144 irreducible k-points. The sums over the Fermi surface are at 300 K, without spin–orbit coupling. The plasma frequency is Drude's, unscreened. All electrons are taken to have one mean free path λ, which isn't calculated. Correlations that make electrons heavier are left out."], "values": {"plasma_frequency_eV": 5.1, "rms_fermi_velocity_1e5_m_per_s": 7.96, "resistivity_times_mean_free_path_1e-16_ohm_m2": 16.5, "lowest_plasma_frequency_eV": 5.05, "highest_plasma_frequency_eV": 5.2, "resistivity_times_mean_free_path_along_best_axis_1e-16_ohm_m2": 15.8, "resistivity_times_mean_free_path_along_worst_axis_1e-16_ohm_m2": 16.8}, "structure": {"cell": {"a": 4.648, "c": 22.868}, "sites": [["Mg", "6c", 0, 0, 0.1196], ["Mg", "6c", 0, 0, 0.3697], ["Au", "3a", 0, 0, 0], ["Sn", "3b", 0, 0, 0.5]], "relaxed_in": "r²SCAN", "starting_structure": "a calculated one from the Alexandria database"}, "ground_state": {"method": "r²SCAN", "program": "dft", "energy_above_hull_meV_per_atom": 61, "magnetic_order": "none"}, "notes_on_the_results": {"notes": ["The plasma frequency is 5.05 eV in the ab plane and 5.20 along c, with a root mean square of 5.10. On their own k-mesh, these sums have 0.37 states per eV and atom at the Fermi level.", "The resistivity times λ is 16.8 × 10⁻¹⁶ Ω m² in the ab plane and 15.8 along c, with a harmonic mean of 16.5.", "The remaining notes are on the crystal's structure and ground state.", "Another structure of this formula, one from Alexandria in space group Pnma, lies 19 meV per atom below the crystal."]}, "run_times": {"this_property": ["r²SCAN single point with band energies, 2 runs (6 atoms, 338 k-points): 8 s (bands at 58 k-points) and 16 s (bands at 144 k-points) on 4 vCPUs (Intel Xeon).", "r²SCAN single point with band energies (6 atoms, 338 k-points, bands at 320 k-points): 8 s on 16 vCPUs (Intel Xeon).", "BoltzTraP2, band interpolation and Boltzmann transport, 2 runs (6 atoms, 5 bands): 16 s (58 irreducible k-points) and 18 s (144 irreducible k-points) on 4 vCPUs (Intel Xeon).", "Together these used 6.0 vCPU-minutes."]}}